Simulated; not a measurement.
{"title": "Selective deposition: the packing of a layer of SiMe₃(NMe₂) [(dimethylamino)trimethylsilane] on bare cubic TaN(100), distorted", "series": [{"series": "Selective deposition: a layer of SiMe₃(NMe₂) [(dimethylamino)trimethylsilane] on each surface", "what_changes": "the surface"}, {"series": "Selective deposition: a layer of each inhibitor on bare cubic TaN(100), distorted", "what_changes": "the inhibitor"}], "layer": "a layer of SiC₅H₁₄N from SiMe₃(NMe₂), held by C–Ta and N–Ta bonds", "equation": "SiMe₃(NMe₂) → SiC₅H₁₄N* + ½ H₂", "notation": "A star marks what is bound to the surface.", "method": {"slab": "The slab was cut from the bulk crystal, with 3 atomic layers. The lowest is held at the bulk's places. The best arrangements from annealing with the learned potential PET-MAD-S were at most 0.01 eV lower in DFT. For this record DFT relaxed all but the 32 held atoms of the slab's 96 (Ta₄₈N₄₈), in a periodic cell of 12.41 by 12.41 Å at 90° (1.54 nm²) that is 22.5 Å high.", "dft": "Plane-wave PAW DFT, with a cutoff of 510 eV (around which the plane waves fade out), a 3×3 mesh of k-points centred on Γ, Gaussian smearing of 0.2 eV and a dipole correction. Each gas is one molecule in a box, at the same cutoff. Structures were converged on r²SCAN+rVV10's own forces, nearly always to 0.04 eV/Å, and to 0.1 unless a doubt says otherwise, by our optimiser, in which a learned potential only chooses the next point. Each energy is then a single point with a search for lower electronic states, magnetic ones included. The values in optB88-vdW, rev-vdW-DF2 and RPBE are such single points on r²SCAN+rVV10's structures, and not those methods' own minima or saddles. RPBE has no dispersion term, so can put a state that dispersion binds, as it does a large adsorbed molecule, far too high.", "form": "Its form is the product of a first reaction on the clean face: scission of one of its C–H bonds on the face's metal atoms. Our rule on r²SCAN+rVV10's rates picked it as the likeliest to last, of the forms that were calculated. The hydrogen that it leaves on the face is taken to go as H₂, with no barrier calculated. The fragment may well go on to lose more, which this layer leaves out.", "search": "Molecules were added one at a time, from 405 starts in all, which the potential PET-MAD (PET-MAD-S 1.6, learned from r²SCAN without spin), with D3(BJ) added, relaxed and ranked. The molecules could change their sites, and evenly spaced starts were tried too. That potential would flatten this face, so its forces on the face's atoms were shifted to vanish at DFT's structure. The best were also annealed from 450 K with a second learned potential. At each listed coverage DFT took a few steps from the best few of each search, and relaxed the lowest. A lower packing may exist."}, "known_errors": ["This method's transition states missed our check against measurements: r²SCAN+rVV10 put 18 of 19, mostly of small molecules on silicon and metals, lower against the gas than experiments do, and was off by 0.38 eV on average (76% of their mean size, or 3.7 decades in a rate at 250 °C), and rev-vdW-DF2 by 0.30 eV (59%). A second check judged r²SCAN+rVV10's mean errors by pass marks that we fixed beforehand. Its measurements are mostly of small molecules, and its desorptions mostly of weakly bound ones, near 200 K. The 55 free-energy barriers to desorption from metals were 22% off, mostly too high, which passes, but is no better than guessing one value for all (rev-vdW-DF2 was 30% off, mostly too low, and misses). Without Au and Ag r²SCAN+rVV10's error is 32%, which would miss. The 31 on bare oxides and graphite were 18% off, which passes (rev-vdW-DF2 was 29% off, and misses). The 20 prefactors of desorption were 1.5 decades off, mostly too high, which only just passes, but is no better than guessing one value for all. The 16 free-energy barriers to a first reaction on metals were 26% off, mostly too low, which misses (rev-vdW-DF2 was 26% off, mostly too low, and misses). The 14 free-energy barriers to a layer's decomposition on metals were 51% off, mostly too high, which misses, and is no better than guessing one value for all (rev-vdW-DF2 was 50% off, and misses). The worst was four times too high, in a perfect layer that left its fragments no free site, and 3 more layers gave no value. The 10 chances that a precursor reacts at a collision were 4.2 decades off, too high in 8, which misses, and is no better than guessing one value for all (rev-vdW-DF2 was 4.0 decades off, too high in 8, and misses). About half of those references are our estimates from the dose that saturates a face, whereas the calculation is for its best site. The 12 chances that H₂ or CH₄ reacts at a collision with a metal were 1.6 decades off, too high in 12, which passes (rev-vdW-DF2 was 1.0 decades off, too high in 10, and passes). The 43 full layers' densities were 27% off, which misses. On metals the outcome was right for 42 of 43 molecules that react on heating, and 18 of 27 that leave whole, which misses. Another 5 of its slowest cases hadn't ended. No rate was checked for a precursor of Mo, Ru or Hf, on a native oxide, or for any precursor on a layer.", "Of 30 random early layers that were searched again, twice as hard and from another seed, 28 (nine on conductors) were compared in r²SCAN+rVV10, as the other two had since been given another form. The full layer's count changed in 10 (36%), by one molecule in seven and by two in three, so its density is rough. At the same coverage the mean energy of adding moved by 0.05 eV on average (4% of its mean size), either way. The first molecule's moved by over 0.1 eV in five, and by 0.69 eV (32%) at most.", "Real cubic TaN has vacancies. This perfect, thin slab distorts, which lifts one top N in four and lowers the energy by about 0.17 eV for each top Ta. That pattern is this cell's, not a measured one, and an adsorbate can change it.", "Every molecule takes one form, that of the first on the clean face, and counts only if it lies about as close to the face as that. Later reactions, such as further bonds to the face or cross-links, are left out, as are the barriers to adding each molecule. The cell holds a whole number of molecules, so the density comes in steps of 0.65 per nm². A real layer has disorder and gaps that so small a cell can't show.", "Energies are electronic ones, extrapolated to no smearing, with no zero-point, thermal or entropy terms and no spin–orbit coupling. They hold for this slab and coverage, and the slab's size wasn't varied for this case.", "These are calculated steps on ideal slabs, and no forecast of whether or where a film grows, even where the methods agree. A rule that we built on such steps called 22 of 50 published cases of selective deposition rightly (44%), where always saying “no selectivity” gets 25.", "The TaN(100) slab isn't in its lowest form. The values here count from the slab as it was prepared, unless they say otherwise. We didn't test whether a state has taken a lower form.", "Our TaN(100) has only three planes, which may be too few. "], "doubts": ["Some of these results are doubtful; see the notes after them."], "coverages": {"about": "An energy of adding is the equation's, for each molecule that was added since the row before, and is negative where that is favourable. Heights are those of each molecule's top atom above the clean face's four highest heavy atoms. The hidden share and the widest opening (a circle's diameter) are of the molecules' van der Waals spheres, seen from straight above. The spacing is the mean distance to the nearest molecule's foot. Charges are Bader's, for each molecule's largest fragment. All but the energies are r²SCAN+rVV10's.", "in_order": [{"molecules": 0, "per_nm2": 0.0, "dipole_e_Å": 0.33, "cell's_moment_muB": 0.1, "work_function_eV": 3.34}, {"molecules": 1, "per_nm2": 0.6, "energy_of_adding_eV": {"r²SCAN+rVV10": -2.03, "rev-vdW-DF2": -1.69, "optB88-vdW": -1.85, "RPBE": 0.09}, "bonds_to_the_face": {"C–Ta": {"for_each_molecule": 1.0, "mean_Å": 2.23}, "N–Ta": {"for_each_molecule": 1.0, "mean_Å": 2.38}}, "heights_Å": [4.9], "spacing_Å": 12.4, "hidden_share": 0.28, "widest_opening_Å": 9.7, "charge_e": -0.55, "dipole_e_Å": 0.69, "cell's_moment_muB": 0.5, "work_function_eV": 2.9}, {"molecules": 2, "per_nm2": 1.3, "bonds_to_the_face": {"C–Ta": {"for_each_molecule": 1.0, "mean_Å": 2.23}, "N–Ta": {"for_each_molecule": 1.0, "mean_Å": 2.4}}, "heights_Å": [4.9, 4.9], "spacing_Å": 8.7, "hidden_share": 0.57, "widest_opening_Å": 4.5, "charge_e": -0.57, "dipole_e_Å": 0.9, "cell's_moment_muB": 0.4, "work_function_eV": 2.61}, {"molecules": 3, "per_nm2": 1.9, "is": "the full layer", "bonds_to_the_face": {"C–Ta": {"for_each_molecule": 1.0, "mean_Å": 2.24}, "N–Ta": {"for_each_molecule": 1.0, "mean_Å": 2.42}}, "heights_Å": [4.9, 5.0, 5.0], "spacing_Å": 6.3, "hidden_share": 0.79, "widest_opening_Å": 4.8, "charge_e": -0.57, "dipole_e_Å": 1.02, "cell's_moment_muB": 1.3, "work_function_eV": 2.45}, {"molecules": 4, "per_nm2": 2.6, "is": "one more than the full layer", "bonds_to_the_face": {"C–Ta": {"for_each_molecule": 1.0, "mean_Å": 2.24}, "N–Ta": {"for_each_molecule": 1.0, "mean_Å": 2.43}}, "heights_Å": [5.0, 5.0, 5.0, 5.0], "spacing_Å": 6.2, "hidden_share": 0.99, "widest_opening_Å": 0.4, "charge_e": -0.58, "dipole_e_Å": 1.08, "cell's_moment_muB": 0.2, "work_function_eV": 2.36}]}, "full_layer": {"criterion": "By our own criterion the layer is full once further molecules would each gain over 0.7 eV less than the first, on average. That is, roughly and within bounds of our own, how much more weakly a molecule could bind and still be taken up and stay at 200 °C.", "molecules": 3, "per_nm2": 1.9, "count_by_each_method_among_the_listed_coverages": {"r²SCAN+rVV10": 3, "rev-vdW-DF2": 3, "optB88-vdW": 3, "RPBE": 2}}, "values": [{"quantity": "the energy of adding the first molecule", "eV": {"r²SCAN+rVV10": -2.03, "rev-vdW-DF2": -1.69, "optB88-vdW": -1.85, "RPBE": 0.09}, "agreement": "The slab's 3 methods with dispersion agree on the sign, and span 0.34 eV, or 17% of r²SCAN+rVV10's value. RPBE, without dispersion, has the opposite sign to r²SCAN+rVV10."}, {"quantity": "the mean energy of adding a molecule, up to the full layer", "eV": {"r²SCAN+rVV10": -1.81, "rev-vdW-DF2": -1.47, "optB88-vdW": -1.67, "RPBE": 0.58}, "agreement": "The slab's 3 methods with dispersion agree on the sign, and span 0.34 eV, or 19% of r²SCAN+rVV10's value. RPBE, without dispersion, has the opposite sign to r²SCAN+rVV10."}], "notes": ["optB88-vdW's values are less sure, since the program warned of the cell with 1 molecule, the cell with 2 molecules, the cell with 3 molecules, the cell with 4 molecules and the layer with a hole (density in vacuum).", "In optB88-vdW the atoms' moments differ much from r²SCAN+rVV10's in the clean slab, the cell with 1 molecule, the cell with 2 molecules, the cell with 3 molecules, the cell with 4 molecules and the layer with a hole.", "rev-vdW-DF2's values are less sure, since the program warned of the cell with 1 molecule, the cell with 2 molecules, the cell with 3 molecules, the cell with 4 molecules and the layer with a hole (density in vacuum).", "In rev-vdW-DF2 the atoms' moments differ much from r²SCAN+rVV10's in the clean slab, the cell with 1 molecule, the cell with 2 molecules, the cell with 3 molecules, the cell with 4 molecules and the layer with a hole.", "RPBE's values are less sure, since the program warned of the cell with 1 molecule, the cell with 2 molecules, the cell with 3 molecules, the cell with 4 molecules and the layer with a hole (density in vacuum).", "In RPBE the atoms' moments differ much from r²SCAN+rVV10's in the clean slab, the cell with 1 molecule, the cell with 2 molecules and the layer with a hole."], "structure": {"about": "The full layer as r²SCAN+rVV10 relaxed it, in Å, without the hydrogens on carbon. The vacuum lies along +z.", "cell_in_the_plane": [[12.41, 0.0], [0.0, 12.41]], "molecules": ["Si 6.08 11.43 13.49; C 7.60 10.88 12.64; C 5.65 13.26 13.52; C 6.08 10.91 15.31; C 4.88 9.08 13.07; N 4.72 10.50 12.69; C 3.41 10.95 13.20", "Si 12.57 2.08 13.58; C 13.90 1.30 12.61; C 12.95 3.89 13.88; C 12.41 1.35 15.31; C 10.28 0.63 13.26; N 10.92 1.87 12.78; C 10.04 2.97 13.24", "Si 12.49 8.23 13.58; C 13.92 7.59 12.64; C 12.48 10.08 13.86; C 12.43 7.53 15.33; C 10.58 6.39 13.18; N 10.91 7.77 12.76; C 9.82 8.61 13.27"], "atoms_of_the_face_that_they_are_bonded_to": "Ta 4.74 10.79 10.31; Ta 7.65 10.93 10.40; Ta 10.97 7.83 10.35; Ta 10.96 1.66 10.36; Ta 1.48 7.77 10.40; Ta 1.45 1.54 10.39"}, "notes_on_the_results": {"doubts": ["The program warned of the clean slab (uncompensated moments).", "The program warned of the cell with 1 molecule (density in vacuum).", "The program warned of the cell with 2 molecules (density in vacuum).", "The single point of the cell with 3 molecules lies 0.05 eV below its relaxation's last energy, so the two are in unlike electronic states.", "The program warned of the cell with 3 molecules (density in vacuum).", "The single point of the cell with 4 molecules lies 0.06 eV below its relaxation's last energy, so the two are in unlike electronic states.", "The program warned of the cell with 4 molecules (density in vacuum).", "The program warned of the layer with a hole (density in vacuum)."]}, "run_times": ["search for a layer's packing with the learned potential PET-MAD and D3(BJ), 5 runs (117 to 201 atoms): 255 to 1,165 s each on 32 vCPUs (Intel Xeon).", "r²SCAN+rVV10 relaxation, with the learned potential PET-MAD choosing the steps, 3 runs (96 to 138 atoms): 185 to 1,475 s each on 16 vCPUs (AMD EPYC, Intel Xeon).", "r²SCAN+rVV10 single point, with a search for lower electronic states, 7 runs (96 to 180 atoms): 4,583 to 11,650 s each on 32 vCPUs (Intel Xeon).", "anneals by molecular dynamics, and relaxations with a learned potential, and not DFT, 4 runs (117 to 180 atoms): 45 to 135 s each on one shared H100.", "r²SCAN+rVV10 start of a relaxation, with the learned potential PET-MAD choosing the steps, 20 runs (117 to 180 atoms): 532 to 3,233 s each on 16 vCPUs (AMD EPYC, Intel Xeon).", "r²SCAN+rVV10 relaxation of a molecule in the DFT code, with the learned potential PET-MAD choosing the steps, 2 runs (2 to 22 atoms): 13 to 45 s each on 8 vCPUs (AMD EPYC).", "r²SCAN+rVV10 single point of a molecule in the DFT code, with a search for lower electronic states, 2 runs (2 to 22 atoms): 14 to 36 s each on 8 vCPUs (AMD EPYC).", "search for a layer's weakest molecule with the learned potential PET-MAD and D3(BJ) (159 atoms): 106 s on 16 vCPUs (Intel Xeon).", "rev-vdW-DF2 single point, with a search for lower electronic states, 6 runs (96 to 180 atoms): 380 to 1,283 s each on 32 vCPUs (AMD EPYC, Intel Xeon).", "optB88-vdW single point, with a search for lower electronic states, 6 runs (96 to 180 atoms): 431 to 754 s each on 32 vCPUs (AMD EPYC, Intel Xeon).", "RPBE single point, with a search for lower electronic states, 6 runs (96 to 180 atoms): 400 to 1,342 s each on 32 vCPUs (AMD EPYC, Intel Xeon).", "rev-vdW-DF2 single point of a molecule in the DFT code, with a search for lower electronic states, 2 runs (2 to 22 atoms): 14 to 46 s each on 8 vCPUs (AMD EPYC).", "optB88-vdW single point of a molecule in the DFT code, with a search for lower electronic states, 2 runs (2 to 22 atoms): 14 to 47 s each on 8 vCPUs (AMD EPYC).", "RPBE single point of a molecule in the DFT code, with a search for lower electronic states, 2 runs (2 to 22 atoms): 7 to 24 s each on 8 vCPUs (AMD EPYC)."]}